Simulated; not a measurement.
{"formula": "Nd2Hf2O5S2", "space_group": "I4/mmm", "property": "effective masses", "method": {"name": "r²SCAN without spin–orbit coupling or phonons, as the bare bands' conductivity masses, averaged over each edge's carriers at 300 K", "program": "Our DFT code and BoltzTraP2 26.3.1", "known_error": "We have no test with 4f electrons in the core, and in our tests against HSE06 with spin–orbit coupling, r²SCAN's mean masses were 8% off for the electrons of 12 semiconductors and 13% off for the holes of nine, which were mostly too light."}, "notes": ["A carrier's mass is the harmonic mean over directions.", "The distance to the next band is the least at one k-point, among the states within 0.1 eV of the edge.", "Real 4f levels, which are left out, can lie within the gap, and then take the place of a band edge.", "Values are capped at 50 mₑ. A heavier mass is only rough, and the interpolation's noise can make it far too light.", "Coordinates of k are in the reciprocal axes of the conventional cell.", "The remaining notes are on the crystal's structure and ground state.", "Nd is calculated as trivalent, with its 4f electrons held in the core, so their moment and levels are left out. Its PAW file is pslibrary's, regenerated with an added f projector that was set by agreement with VASP.", "The gap in r²SCAN is usually too narrow, but the 4f levels that are left out, above all Pr's and Tb's, can really lie inside a wide gap, and make the real one narrower still.", "The ground state's values with spin–orbit coupling are our DFT code's without it, plus the changes that VASP finds in r²SCAN, since our DFT code can't add it with our PAW files that hold 4f electrons in the core."], "structure": {"cell": {"a": 3.983, "c": 23.953}, "sites": [["Nd", "4e", 0, 0, 0.3293], ["Hf", "4e", 0, 0, 0.0809], ["O", "2a", 0, 0, 0], ["O", "8g", 0, 0.5, 0.1037], ["S", "4e", 0, 0, 0.2053]], "relaxed_in": "r²SCAN", "starting_structure": "a calculated one from the Alexandria database"}, "values": {"electron_mass_mₑ": 0.56, "electron_masses_by_direction_mₑ": {"in the ab plane": 0.38, "along c": 34}, "electron_density_of_states_mass_mₑ": 0.98, "effective_density_of_conduction_states_at_300_K_per_cm3": 2.4e+19, "conduction_bottom_at": "zone-boundary point k = (0, 0, 1)", "distance_to_the_next_conduction_band_eV": 0.45, "hole_mass_mₑ": 0.71, "hole_masses_by_direction_mₑ": {"in the ab plane": 0.47, "along c": "over 50"}, "hole_density_of_states_mass_mₑ": 2.5, "effective_density_of_valence_states_at_300_K_per_cm3": 9.9e+19, "valence_top_at": "Γ", "distance_to_the_next_valence_band_eV": 0.0}, "ground_state": {"method": "r²SCAN", "program": "our DFT code", "energy_above_hull_meV_per_atom": 0, "magnetic_order_without_4f_moments": "none"}, "notes_on_the_results": {"notes": ["The valence band comes within 0.02 eV of its top at the zone-boundary point k = (0, 0, 1) too.", "Holes, whose edge lies at Γ: 0.47 mₑ in the ab plane and over 1400 along c, with a harmonic mean of 0.71. Their band comes within 0.02 eV of that edge at the zone-boundary point k = (0, 0, 1), where the gap counts as direct. Their density-of-states mass, with all bands and valleys, is 2.50 mₑ. Two bands meet at the edge, to within 5 meV."]}, "run_times": {"this_property": ["Our DFT code, r²SCAN single point with band energies, 3 runs (11 atoms, 49 k-points): from 8 s (bands at 1 k-point) to 17 s (bands at 78 k-points) on 4 vCPUs (Intel Xeon), summing to 41 s.", "Our DFT code, r²SCAN single point with band energies, 4 runs (11 atoms, 49 k-points): from 16 s (bands at 184 k-points) to 27 s (bands at 320 k-points) on 16 vCPUs (Intel Xeon), summing to 88 s.", "BoltzTraP2, band interpolation and Boltzmann transport (11 atoms, 5 bands, 529 irreducible k-points): 11 s on 4 vCPUs (AMD EPYC).", "Together these used 27 vCPU-minutes."]}}